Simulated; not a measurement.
{"formula": "Y4Pd15Sb", "space_group": "P4/mmm", "property": "relaxed structure and formation energy", "method": {"name": "r²SCAN", "program": "dft", "known_error": "On alloys and other crystals with few anions or none in our tests, it missed measured formation enthalpies by 0.05 eV per atom and volumes by 1.5% on average. Its competing phases and elements may have used any of our builds. Put on one zero, their energies agreed within 0.13 meV per atom in nine of ten, but about one magnetic run in fifty ended in another state."}, "notes": ["A learned potential took the relaxation's first steps, and DFT finished it. No distortion of lower symmetry was looked for, except any that an order of spins or orbitals brings, so the crystal may be unstable against one.", "The values with spin–orbit coupling rest on a further run, with no atom moved. All the others leave it out.", "The hull is built from a list of measured and predicted phases of these elements, in the same method. Most of those were relaxed by a learned potential and then loosely by DFT, which in a few left the potential's cell as it was.", "In our tests the cohesive energies of 22 transition metals missed by 0.4 eV per atom on average, and a compound carries its elements' errors in proportion.", "The states at the Fermi level are averaged over about 0.1 eV.", "A label such as Y1 counts that element's sites, in the structure's order.", "The formation energy is relative to hcp Y (ferromagnetic in r²SCAN, unlike the real metal; the moments lower that metal by about 40 meV per Y atom), fcc Pd (ferromagnetic in r²SCAN, unlike the real metal; the moments lower that metal by about 10 meV per Pd atom) and rhombohedral Sb.", "Our list of phases has no other structure of this formula, so none was compared."], "structure": {"cell": {"a": 4.086, "c": 20.327}, "sites": [["Y", "2g", 0, 0, 0.1986], ["Y", "2g", 0, 0, 0.3993], ["Pd", "1c", 0.5, 0.5, 0], ["Pd", "2e", 0, 0.5, 0.5], ["Pd", "2h", 0.5, 0.5, 0.1948], ["Pd", "2h", 0.5, 0.5, 0.3986], ["Pd", "4i", 0, 0.5, 0.0945], ["Pd", "4i", 0, 0.5, 0.2976], ["Sb", "1a", 0, 0, 0]], "relaxed_in": "r²SCAN", "before_relaxation": {"source": "a guess, made by putting other elements into another crystal's structure, and relaxing or resizing it with learned potentials", "space_group": "P4/mmm", "cell": {"a": 4.084, "c": 20.397}, "sites": [["Y", "2g", 0, 0, 0.1993], ["Y", "2g", 0, 0, 0.3995], ["Pd", "1c", 0.5, 0.5, 0], ["Pd", "2e", 0, 0.5, 0.5], ["Pd", "2h", 0.5, 0.5, 0.1969], ["Pd", "2h", 0.5, 0.5, 0.3994], ["Pd", "4i", 0, 0.5, 0.0956], ["Pd", "4i", 0, 0.5, 0.2988], ["Sb", "1a", 0, 0, 0]]}}, "values": {"formation_energy_eV_per_atom": -0.784, "energy_above_hull_meV_per_atom": 7, "cohesive_energy_eV_per_atom": 4.81, "band_gap_eV": 0.0, "states_at_fermi_level_per_eV_per_atom": 0.24, "unenhanced_sommerfeld_coefficient_mJ_per_K2_per_mol_of_atoms": 0.57, "density_g_per_cm3": 10.15, "volume_Å3_per_atom": 16.97, "magnetic_order": "none", "formation_energy_with_spin_orbit_eV_per_atom": -0.779, "band_gap_with_spin_orbit_eV": 0.0, "states_at_fermi_level_with_spin_orbit_per_eV_per_atom": 0.25, "dimensions_of_bonding": 3, "is_polar": false, "nearest_neighbours_Å": {"Pd–Pd": 2.8, "Pd–Sb": 2.8, "Y–Pd": 2.87}, "neighbours": {"Y1 and Y2": "12 Pd at 2.87 to 2.94 Å [cuboctahedron]", "Pd1": "8 Pd at 2.80 Å and 4 Sb at 2.89 Å [cuboctahedron]", "Pd2, Pd3, Pd4 and Pd6": "8 Pd at 2.89 to 2.92 Å and 4 Y at 2.87 to 2.91 Å [cuboctahedron]", "Pd5": "8 Pd (2 at 2.80 and 6 at 2.89 Å), 2 Sb at 2.80 Å and 2 Y at 2.94 Å [cuboctahedron]", "Sb": "12 Pd (8 at 2.80 and 4 at 2.89 Å) [cuboctahedron]"}, "lowest_mixture_of_other_formulas": [{"formula": "YPd3", "space_group": "Pm-3m", "share_of_atoms": 0.8, "formation_energy_eV_per_atom": -0.883, "structure_is_from": "the Materials Project"}, {"formula": "Pd20Sb7", "space_group": "R-3", "share_of_atoms": 0.18, "formation_energy_eV_per_atom": -0.439, "structure_is_from": "the Materials Project"}, {"formula": "Pd5Sb", "space_group": "C2/m", "share_of_atoms": 0.02, "formation_energy_eV_per_atom": -0.315, "structure_is_by_analogy": true}], "energy_above_that_mixture_meV_per_atom": 7}, "notes_on_the_results": {"notes": ["The relaxed crystal is itself among the listed phases, one built by analogy with a form of Y₄Pd₁₅Bi.", "No lower state came from starting with parallel spins."]}, "run_times": {"relaxation_and_ground_state": ["The learned potential PET-MAD, first guess at the structure, which DFT may not use (20 atoms): 9 s on 4 vCPUs (AMD EPYC).", "r²SCAN single point, 4 runs (20 atoms): from 28 s (98 k-points, light settings) to 60 s (98 k-points, spin-polarised, light settings) on 4 vCPUs (Intel Xeon), summing to 2.9 min.", "r²SCAN single point (20 atoms, 676 k-points): 41 s on 16 vCPUs (Intel Xeon).", "r²SCAN relaxation (20 atoms, 128 k-points, 4 steps): 11 s on 16 vCPUs (AMD EPYC).", "r²SCAN single point with band energies (20 atoms, 128 k-points, bands at 96 k-points): 23 s on 16 vCPUs (Intel Xeon).", "r²SCAN single point with density of states (20 atoms, 50 k-points, 400-point k-mesh for the density of states): 16 s on 16 vCPUs (Intel Xeon).", "r²SCAN+SOC single point with density of states (20 atoms, 50 k-points, 400-point k-mesh for the density of states): 68 s on 16 vCPUs (Intel Xeon).", "Together these used 55 vCPU-minutes."]}}